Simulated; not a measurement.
{"formula": "Zr3O", "space_group": "P6_322", "property": "relaxed structure and formation energy", "method": {"name": "r²SCAN", "program": "dft", "known_error": "On compounds other than oxides and halides in our tests, it missed measured formation enthalpies by 0.06 eV per atom and volumes by 1.6% on average."}, "notes": ["A learned potential took the relaxation's first steps, and DFT finished it. No distortion of lower symmetry was looked for, except any that an order of spins or orbitals brings, so the crystal may be unstable against one.", "The hull is built from a list of measured and predicted phases of these elements, in the same method. Most of those were relaxed by a learned potential and then loosely by DFT, which in a few left the potential's cell as it was.", "In our tests the cohesive energies of 22 transition metals missed by 0.4 eV per atom on average, and a compound carries its elements' errors in proportion.", "The states at the Fermi level are averaged over about 0.1 eV.", "The formation energy is relative to ω-Zr (lower in r²SCAN than its usual form) and O₂ molecules.", "A real form can lie above another if it is made at high pressure or temperature. DFT can also misrank two forms, as r²SCAN puts rutile above anatase, and hcp Co above bcc."], "values": {"formation_energy_eV_per_atom": -1.513, "energy_above_hull_meV_per_atom": 7, "cohesive_energy_eV_per_atom": 6.49, "band_gap_eV": 0.0, "states_at_fermi_level_per_eV_per_atom": 0.69, "unenhanced_sommerfeld_coefficient_mJ_per_K2_per_mol_of_atoms": 1.62, "density_g_per_cm3": 6.7, "volume_Å3_per_atom": 17.96, "magnetic_order": "none", "dimensions_of_bonding": 3, "is_polar": false, "nearest_neighbours_Å": {"Zr–O": 2.27}, "neighbours": {"Zr": "2 O at 2.27 Å (133° apart) and 12 Zr (2 at 3.17, 8 at 3.23 and 2 at 3.33 Å)", "O": "6 Zr at 2.27 Å [OZr₆ octahedron]"}, "lowest_mixture_of_other_formulas": [{"formula": "Zr5O2", "space_group": "C2/c", "share_of_atoms": 0.583, "formation_energy_eV_per_atom": -1.713, "structure_is_from": "Alexandria"}, {"formula": "Zr4O", "space_group": "R-3", "share_of_atoms": 0.417, "formation_energy_eV_per_atom": -1.219, "structure_is_from": "the Materials Project"}], "energy_above_that_mixture_meV_per_atom": -6}, "measured": ["Measured at an unlisted temperature: a = 5.617 Å and c = 5.185 Å (Riabov et al., Journal of Alloys and Compounds 293, 93, 1999; COD 1521833). The relaxed volume is 1.4% larger. Only the cell is compared, since that entry's coordinates are uncertain.", "Measured on Zr3O (R-3c): volume 17.83 Å³/atom (diffraction)."], "structure": {"cell": {"a": 5.651, "c": 5.197}, "sites": [["Zr", "6g", 0.3399, 0, 0], ["O", "2c", "1/3", "2/3", 0.25]], "relaxed_in": "r²SCAN", "before_relaxation": {"source": "a calculated one from the Materials Project", "space_group": "P6_322", "cell": {"a": 5.65, "c": 5.194}, "sites": [["Zr", "6g", 0.3394, 0, 0], ["O", "2c", "1/3", "2/3", 0.25]]}}, "notes_on_the_results": {"notes": ["The crystal lies 7 meV per atom above another structure of this formula, a measured one (COD 1535864) in space group R-3c. That structure has a formation energy of −1.520 eV per atom and 18.0 Å³ per atom, and is listed with 8 atoms in its primitive cell. On its own mesh of k-points, that structure's gap is zero in r²SCAN.", "The relaxed crystal is itself among the listed phases, one from the Materials Project, and the Materials Project or the COD lists a sample in its space group.", "No lower state came from starting with parallel or opposed spins."]}, "run_times": {"relaxation_and_ground_state": ["r²SCAN single point, 10 runs (8 atoms): from 5 s (336 k-points, light settings) to 40 s (7×7×7 k-mesh, spin-polarised, light settings) on 4 vCPUs (AMD EPYC), summing to 3.2 min.", "r²SCAN single point, 3 runs (spin-polarised, light settings): from 19 s (16 atoms, 196 k-points) to 39 s (16 atoms, 168 k-points) on 16 vCPUs (AMD EPYC), summing to 96 s.", "r²SCAN relaxation (8 atoms, 7×7×7 k-mesh, 5 steps): 25 s on 4 vCPUs (AMD EPYC).", "r²SCAN single point with band energies (8 atoms, 392 k-points, bands at 147 k-points): 35 s on 4 vCPUs (AMD EPYC).", "Together these used 42 vCPU-minutes."]}}